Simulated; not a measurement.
{"material": "amorphous SiO₂/largely crystalline HfO₂ with an oxide layer of 50% Be and 50% Ra", "family": "dipole layers between amorphous silica and largely crystalline hafnia", "design": {"dopant": "Ra", "codopant": "Be", "share": 50}, "added_cations_1e14_per_cm2": {"Be": 3.63, "Ra": 3.63}, "method": "Learned potentials made this structure. NEP89 quenched the two films, and PET-MAD relaxed them, and then, with every mass set to 25 u, melted the middle of the stack at 5000 K, held it at 3200 K for 4.5 ps, cooled it to 1400 K in 9 ps and then to 100 K, and relaxed it. r²SCAN at 500 eV (PAW, Γ point, dipole correction) then relaxed it for up to 12 steps, towards 0.12 eV/Å. Atoms tagged 0 stayed where the potentials put them, and those tagged 2 moved as one body. The undoped stacks' and crystalline oxides' values were calculated beforehand in the DFT code, with the same PAW files. A threshold shift is the vacuum step of a blank, which is the same stack with a layer of HfO₂, less this stack's.", "check_against_measurements": "This method missed its check: for six elements, differences between mean shifts were 0.32 V off, where 0.25 was allowed and predicting no change gives 0.44. That supports a large change's direction, and not its size. The other quantities are unchecked. No measured shift was compared for Be. No measured shift was compared for Ra.", "limits": "There is no silicon channel, gate metal or fixed charge, and the layer was put at the interface by hand. The potentials have no explicit long-range electrostatics. PET-MAD's energies favour large dipoles more than r²SCAN's do, so it probably exaggerates differences between layers. The slab's free faces can set its gap. The melt's height is fixed by an assumed volume for each oxide, which the added thickness mostly repeats.", "note": "This is one small glass. Its step scatters from glass to glass by 0.6 to 1.2 V, depending on the layer, so only the mean of many is a prediction. A state's shares are as the DFT code divides it among the atoms, and another division would give other shares.", "zero_of_the_shifts": "The blank only adds HfO₂ to HfO₂, which should shift nothing, yet its vacuum step lies 0.26 ± 0.05 V from that of the stack with no layer, for an unknown cause. So the zero of these shifts is unsure by about that much, and those from the blank were mostly more negative than the measured ones.", "threshold_shift_of_all_cells_V": {"mean": -0.628, "standard_error": 0.077, "cells": 128, "mean_from_the_stack_with_no_layer": -0.363}, "r2SCAN": {"vacuum_step_hafnia_less_silica_eV": -0.448, "slab_gap_eV": 3.966, "highest_filled_state_shares": {"O": 0.94, "Si": 0.0, "Hf": 0.04, "Ra": 0.02, "Be": 0.0}, "lowest_empty_state_shares": {"O": 0.61, "Si": 0.08, "Hf": 0.05, "Ra": 0.24, "Be": 0.02}, "threshold_shift_V": -1.096, "largest_force_left_eV_per_angstrom": 0.093, "dopants": {"Be": {"effective_coordination_number": 2.94, "oxygen_bond_angstrom": 1.561, "share_of_its_oxygens_on_Si": 0.45, "share_of_its_oxygens_on_Hf": 0.55}, "Ra": {"effective_coordination_number": 5.82, "oxygen_bond_angstrom": 2.816, "share_of_its_oxygens_on_Si": 0.14, "share_of_its_oxygens_on_Hf": 0.86}}, "Si_O_Si_bridges": 45, "oxygens_on_one_Si": 6, "O_O_bonds": 0}, "structure_from_the_learned_potentials": {"cell_angstrom": [10.5, 10.5, 29.0], "elements": "O Si Si Si O O O Si O O O O O O O Si O O Si Si O O Si O O Si O O Si O Si O Si O Si O O O Si O O O O O Si Si O O O Si O O O O Si O O Si O O O O O Si O Si O Si Si Si O O O O O Hf O Hf O O Hf Hf Hf Hf Hf O O O Hf O O O O Hf O Hf O O O O O O O O O O O O O Hf O Hf Hf O Hf Hf O O O O Hf Hf O O O Hf O O Hf O Hf Hf Hf O O O Hf O O O O Hf O O O O O O Ra O O Be Be Ra Ra O O Be Ra Be", "tags": "1110101001101010110001001000111010000111111011110110101010000101001110101111211111112121212222212212122212221221222111112111222111222211221221211111111111111111", "positions_angstrom": [[9.361, 5.779, 12.547], [7.37, 8.924, 10.465], [2.574, 7.868, 10.65], [6.634, 8.382, 7.55], [5.856, 2.197, 13.349], [3.826, 2.789, 8.865], [8.387, 10.105, 10.881], [9.465, 2.589, 8.317], [0.504, 2.255, 7.854], [7.322, 7.165, 13.315], [2.322, 7.457, 9.057], [0.215, 10.23, 7.811], [8.225, 7.567, 10.844], [9.564, 5.928, 6.13], [6.118, 9.08, 11.465], [0.152, 10.073, 6.176], [10.291, 3.291, 11.814], [7.981, 4.485, 10.799], [8.408, 1.641, 5.881], [4.251, 2.934, 7.325], [5.741, 6.997, 7.552], [4.623, 10.31, 13.247], [5.97, 5.375, 7.472], [7.142, 5.053, 6.409], [5.962, 6.201, 11.216], [5.689, 0.572, 6.143], [8.088, 7.968, 7.006], [10.138, 7.206, 8.441], [10.444, 1.836, 10.972], [1.585, 5.297, 13.049], [6.44, 4.834, 10.477], [8.391, 1.663, 7.515], [3.975, 2.996, 10.483], [6.766, 9.087, 8.992], [2.854, 0.858, 6.188], [1.548, 0.157, 5.516], [4.211, 0.313, 5.473], [1.18, 1.192, 10.068], [0.775, 7.008, 9.544], [7.971, 3.462, 13.122], [5.413, 3.672, 10.949], [9.394, 8.664, 12.919], [2.748, 3.884, 11.043], [4.683, 4.481, 7.026], [8.672, 7.264, 12.397], [4.754, 9.017, 12.271], [4.814, 7.657, 13.203], [9.292, 2.136, 9.865], [3.076, 2.492, 6.263], [8.96, 4.244, 12.048], [0.848, 5.556, 10.323], [6.43, 4.784, 8.908], [0.924, 8.075, 10.844], [9.149, 4.119, 7.921], [5.909, 6.469, 12.838], [2.651, 0.53, 7.799], [3.489, 9.04, 11.253], [9.586, 7.378, 6.907], [9.504, 0.503, 5.482], [8.792, 3.213, 5.482], [6.974, 1.133, 5.292], [4.056, 1.633, 11.392], [6.045, 9.573, 6.637], [4.431, 1.443, 12.972], [5.433, 1.809, 7.179], [8.686, 4.574, 6.427], [10.274, 0.732, 12.169], [9.022, 10.206, 12.38], [2.006, 5.26, 11.52], [1.196, 0.878, 8.432], [8.008, 0.365, 13.427], [10.424, 8.464, 6.01], [8.479, 2.415, 20.023], [10.268, 2.999, 17.913], [1.747, 6.836, 15.489], [9.955, 9.018, 19.557], [10.093, 1.26, 21.893], [3.284, 4.063, 19.546], [7.152, 4.54, 17.426], [7.636, 2.02, 15.337], [4.685, 1.036, 18.478], [10.02, 3.982, 19.632], [1.292, 1.667, 18.256], [6.452, 8.938, 19.435], [6.593, 5.039, 23.281], [2.661, 8.088, 17.704], [4.844, 8.991, 23.646], [4.791, 2.535, 20.063], [4.845, 7.623, 22.175], [10.467, 5.808, 19.053], [3.089, 3.788, 21.695], [6.593, 6.506, 21.887], [10.096, 3.788, 21.698], [10.093, 5.037, 23.284], [3.091, 1.259, 21.89], [6.287, 2.941, 16.428], [4.84, 3.742, 23.646], [1.346, 8.987, 23.647], [7.042, 7.615, 17.791], [10.092, 6.507, 21.891], [4.802, 7.71, 19.949], [1.345, 3.741, 23.658], [1.342, 0.93, 23.708], [8.343, 0.934, 23.707], [1.528, 1.468, 16.261], [8.339, 6.185, 23.705], [6.6, 3.786, 21.698], [4.844, 0.932, 23.7], [5.053, 4.943, 19.224], [4.844, 2.373, 22.174], [6.6, 9.036, 21.692], [3.154, 2.769, 15.785], [1.342, 7.622, 22.173], [1.342, 6.184, 23.705], [8.344, 7.624, 22.173], [1.102, 6.653, 17.448], [4.764, 1.451, 16.359], [1.316, 8.207, 20.05], [1.381, 2.901, 20.001], [1.953, 4.281, 15.424], [10.093, 10.284, 23.278], [3.186, 8.916, 19.535], [4.861, 10.24, 19.997], [8.2, 4.975, 19.713], [3.095, 6.508, 21.891], [6.595, 10.288, 23.277], [10.095, 9.037, 21.691], [8.088, 10.225, 19.226], [6.616, 3.737, 19.496], [2.726, 0.176, 18.551], [1.342, 2.375, 22.182], [8.345, 2.377, 22.18], [3.092, 10.284, 23.277], [8.348, 3.742, 23.657], [3.157, 2.718, 18.003], [8.378, 7.764, 20.004], [3.092, 5.036, 23.282], [6.597, 1.258, 21.888], [6.479, 2.114, 18.228], [4.845, 6.184, 23.708], [8.346, 8.991, 23.648], [8.533, 6.308, 18.171], [3.092, 9.036, 21.69], [10.092, 8.168, 17.767], [5.745, 5.048, 13.531], [4.743, 4.024, 15.841], [2.469, 5.405, 18.342], [5.647, 9.811, 17.722], [2.382, 9.543, 15.433], [9.721, 5.88, 16.618], [3.254, 1.905, 13.945], [1.838, 5.574, 14.557], [7.421, 1.759, 13.808], [7.682, 9.7, 16.086], [4.756, 6.375, 16.94], [10.372, 0.492, 19.111], [3.082, 6.494, 11.345], [8.869, 1.033, 19.403], [9.954, 3.593, 15.396], [6.344, 3.694, 13.178]]}, "structure_after_r2SCAN": {"cell_angstrom": [10.5, 10.5, 29.0], "elements": "O Si Si Si O O O Si O O O O O O O Si O O Si Si O O Si O O Si O O Si O Si O Si O Si O O O Si O O O O O Si Si O O O Si O O O O Si O O Si O O O O O Si O Si O Si Si Si O O O O O Hf O Hf O O Hf Hf Hf Hf Hf O O O Hf O O O O Hf O Hf O O O O O O O O O O O O O Hf O Hf Hf O Hf Hf O O O O Hf Hf O O O Hf O O Hf O Hf Hf Hf O O O Hf O O O O Hf O O O O O O Ra O O Be Be Ra Ra O O Be Ra Be", "tags": "1110101001101010110001001000111010000111111011110110101010000101001110101111211111112121212222212212122212221221222111112111222111222211221221211111111111111111", "positions_angstrom": [[9.389, 5.72, 12.458], [7.42, 8.862, 10.433], [2.661, 7.713, 10.553], [6.634, 8.382, 7.55], [5.855, 2.041, 13.289], [3.826, 2.789, 8.865], [8.498, 10.005, 10.772], [9.465, 2.589, 8.317], [0.504, 2.255, 7.854], [7.339, 7.052, 13.284], [2.365, 7.231, 8.986], [0.215, 10.23, 7.811], [8.212, 7.468, 10.78], [9.564, 5.928, 6.13], [6.23, 9.058, 11.489], [0.152, 10.073, 6.176], [10.252, 3.217, 11.826], [7.947, 4.34, 10.815], [8.408, 1.641, 5.881], [4.251, 2.934, 7.325], [5.741, 6.997, 7.552], [4.56, 10.186, 13.136], [5.97, 5.375, 7.472], [7.142, 5.053, 6.409], [5.97, 6.124, 11.206], [5.689, 0.572, 6.143], [8.088, 7.968, 7.006], [10.138, 7.206, 8.441], [10.426, 1.791, 10.976], [1.547, 5.123, 13.048], [6.428, 4.746, 10.482], [8.391, 1.663, 7.515], [3.942, 2.937, 10.481], [6.766, 9.087, 8.992], [2.854, 0.858, 6.188], [1.548, 0.157, 5.516], [4.211, 0.313, 5.473], [1.171, 1.164, 10.06], [0.797, 6.924, 9.514], [7.98, 3.493, 13.216], [5.359, 3.623, 10.915], [9.452, 8.538, 12.812], [2.677, 3.777, 11.01], [4.683, 4.481, 7.026], [8.671, 7.168, 12.336], [4.813, 8.912, 12.179], [4.835, 7.575, 13.139], [9.296, 2.098, 9.844], [3.076, 2.492, 6.263], [8.93, 4.181, 12.084], [0.806, 5.495, 10.323], [6.43, 4.784, 8.908], [1.034, 8.042, 10.742], [9.149, 4.119, 7.921], [5.914, 6.355, 12.829], [2.651, 0.53, 7.799], [3.673, 8.858, 11.021], [9.586, 7.378, 6.907], [9.504, 0.503, 5.482], [8.792, 3.213, 5.482], [6.974, 1.133, 5.292], [4.045, 1.542, 11.32], [6.045, 9.573, 6.637], [4.395, 1.317, 12.898], [5.433, 1.809, 7.179], [8.686, 4.574, 6.427], [10.251, 0.664, 12.147], [9.052, 10.073, 12.305], [1.957, 5.149, 11.527], [1.196, 0.878, 8.432], [7.96, 0.104, 13.332], [10.424, 8.464, 6.01], [8.384, 1.809, 20.003], [10.14, 2.398, 17.896], [1.744, 6.459, 15.522], [9.851, 8.427, 19.538], [9.982, 0.661, 21.87], [3.17, 3.505, 19.534], [7.063, 4.029, 17.404], [7.505, 1.581, 15.315], [4.589, 0.486, 18.441], [9.916, 3.397, 19.605], [1.196, 1.118, 18.198], [6.358, 8.358, 19.386], [6.482, 4.44, 23.258], [2.586, 7.527, 17.775], [4.734, 8.392, 23.623], [4.673, 1.947, 20.049], [4.734, 7.024, 22.152], [10.332, 5.216, 18.986], [2.978, 3.19, 21.673], [6.482, 5.908, 21.864], [9.986, 3.19, 21.676], [9.982, 4.439, 23.261], [2.98, 0.661, 21.867], [6.156, 2.446, 16.427], [4.729, 3.143, 23.623], [1.235, 8.389, 23.624], [7.007, 7.09, 17.748], [9.981, 5.909, 21.868], [4.704, 7.15, 19.911], [1.234, 3.142, 23.635], [1.231, 0.332, 23.685], [8.232, 0.335, 23.684], [1.463, 0.992, 16.2], [8.228, 5.587, 23.682], [6.489, 3.188, 21.675], [4.733, 0.333, 23.677], [4.954, 4.351, 19.229], [4.733, 1.774, 22.152], [6.49, 8.437, 21.669], [3.028, 2.393, 15.764], [1.232, 7.024, 22.15], [1.231, 5.586, 23.682], [8.233, 7.026, 22.15], [1.017, 6.12, 17.404], [4.623, 0.963, 16.319], [1.205, 7.622, 20.042], [1.276, 2.313, 19.976], [1.843, 3.905, 15.398], [9.982, 9.686, 23.256], [3.081, 8.367, 19.528], [4.794, 9.685, 19.949], [8.099, 4.386, 19.695], [2.984, 5.91, 21.868], [6.484, 9.689, 23.254], [9.984, 8.438, 21.668], [7.984, 9.659, 19.141], [6.516, 3.168, 19.498], [2.639, -0.376, 18.502], [1.231, 1.777, 22.159], [8.234, 1.778, 22.157], [2.981, 9.685, 23.254], [8.237, 3.144, 23.634], [3.049, 2.196, 17.977], [8.259, 7.199, 19.993], [2.981, 4.438, 23.259], [6.486, 0.66, 21.865], [6.369, 1.573, 18.205], [4.734, 5.586, 23.685], [8.236, 8.392, 23.626], [8.432, 5.694, 18.09], [2.981, 8.437, 21.668], [9.995, 7.614, 17.75], [5.708, 4.941, 13.523], [4.671, 3.565, 15.804], [2.344, 4.84, 18.353], [5.497, 9.23, 17.642], [2.78, 9.108, 15.648], [9.651, 5.337, 16.55], [3.218, 1.767, 13.853], [1.754, 5.238, 14.581], [7.204, 1.306, 13.849], [7.768, 9.201, 16.225], [4.669, 5.881, 17.06], [10.288, -0.101, 19.066], [3.06, 6.367, 11.353], [8.797, 0.445, 19.368], [9.872, 3.027, 15.332], [6.396, 3.585, 13.292]]}, "run_times": ["melt and quench of 2 cells with the learned potential PET-MAD, 64 runs (160 atoms): 2,158 to 6,108 s each on 4 vCPUs (AMD EPYC, Intel Xeon).", "r²SCAN relaxation, 128 runs (160 atoms): 242 to 1,417 s each on 16 vCPUs (AMD EPYC, Intel Xeon).", "HSE06 single point, 4 runs (160 atoms): 644 to 973 s each on 16 vCPUs (AMD EPYC, Intel Xeon)."]}